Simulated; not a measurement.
{"formula": "BaCdSbCl", "space_group": "P4/nmm", "property": "band gap", "method": {"name": "HSE06, without phonons or spin–orbit coupling, but for the values that name the coupling", "program": "dft", "known_error": "In our tests on 27 semiconductors to which it gave under 1 eV, HSE06 missed the measured gap by 0.2 eV on average."}, "notes": ["The change that spin–orbit coupling makes to the gap is from HSE06 made self-consistent with it.", "The gap with the coupling is the one to compare with measurement.", "In our tests on 16 gaps under 4 eV, HSE06 with the coupling was 0.2 eV narrower than measured on average, and it can be 1 eV narrower in an ionic crystal."], "caution": "Some of these results are doubtful; see the notes after them.", "values": {"band_gap_eV": 0.39, "gap_type": "direct", "valence_top_at": "Γ", "conduction_bottom_at": "Γ", "least_direct_gap_eV": 0.39, "band_gap_with_spin_orbit_eV": 0.17, "least_direct_gap_with_spin_orbit_eV": 0.17}, "structure": {"origin_choice": 2, "cell": {"a": 4.775, "c": 10.46}, "sites": [["Ba", "2c", 0.25, 0.25, 0.316], ["Cd", "2a", 0.75, 0.25, 0], ["Sb", "2c", 0.25, 0.25, 0.8318], ["Cl", "2b", 0.75, 0.25, 0.5]], "relaxed_in": "r²SCAN+rVV10", "starting_structure": "a calculated one from the Alexandria database"}, "ground_state": {"method": "r²SCAN+rVV10", "program": "dft", "energy_above_hull_meV_per_atom": 15, "band_gap_eV": 0.11, "band_gap_with_spin_orbit_eV": 0.0, "magnetic_order": "none"}, "notes_on_the_results": {"notes": ["In so narrow a gap the coupling may have inverted the bands, which this calculation doesn't check."]}, "run_times": {"this_property": ["HSE06 single point (8 atoms, 64 k-points): 27 s on 16 vCPUs (Intel Xeon).", "HSE06 single point with band energies, 9 runs (8 atoms): from 16 s (64 k-points, bands at 3 k-points) to 43 s (75 k-points, bands at 5 k-points) on 16 vCPUs (Intel Xeon), summing to 4.4 min.", "HSE06+SOC single point with band energies, 4 runs (8 atoms, 75 k-points): from 2.9 min (bands at 9 k-points) to 4.2 min (bands at 5 k-points) on 32 vCPUs (Intel Xeon), summing to 14 min.", "Together these used 8.6 vCPU-hours."]}}